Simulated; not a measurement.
{"formula": "LaCO", "space_group": "C2/m", "property": "elastic stiffness", "method": {"name": "r²SCAN, from the stresses under strains of about 1% with the atoms relaxed, at 0 K", "program": "dft", "known_error": "In our tests of r²SCAN on semiconductors and insulators without moments, the bulk modulus was typically 6% from the measured one (167 crystals), and the shear modulus 4%, mostly too high (57)."}, "notes": ["The constants are the independent ones, in Voigt's notation, with x along a and y in the plane of a and b.", "The first three moduli are a polycrystal's, as Hill's means of Reuss's and Voigt's bounds, and they give the sound speeds and the Debye temperature. The hydrostatic bulk modulus is a single crystal's, in the limit of zero pressure. The minimum conductivity is Cahill's estimate of what vibrations alone would carry in the same solid fully disordered, at high temperature, and isn't the crystal's.", "An elastically stable crystal can still have unstable vibrations.", "The remaining notes are on the crystal's structure and ground state.", "The gap in r²SCAN is typically 20 to 30% too narrow, by our tests."], "caution": "Some of these results are doubtful; see the notes after them.", "values": {"bulk_modulus_GPa": 92.6, "shear_modulus_GPa": 27.0, "young_modulus_GPa": 73.8, "poisson_ratio": 0.37, "elastically_stable": true, "elastic_constants_GPa": {"C11": 168, "C12": 76.5, "C13": 75.6, "C22": 161, "C23": 53.2, "C33": 131, "C44": 7.5, "C55": 46.0, "C66": 41.7, "C15": -2.1, "C25": -17.4, "C35": -20.1, "C46": 8.5}, "density_g_per_cm3": 5.34, "hydrostatic_bulk_modulus_GPa": 88.4, "bulk_modulus_bounds_GPa": [88.4, 96.7], "shear_modulus_bounds_GPa": [18.0, 36.0], "universal_anisotropy_index": 5.1, "bulk_over_shear_modulus": 3.43, "young_moduli_along_x_y_z_GPa": [105, 118, 88.2], "linear_compressibilities_along_x_y_z_per_TPa": [1.63, 4.01, 5.67], "longitudinal_sound_speed_km_per_s": 4.91, "transverse_sound_speed_km_per_s": 2.25, "mean_sound_speed_km_per_s": 2.53, "debye_temperature_K": 292, "minimum_lattice_thermal_conductivity_W_per_m_K": 0.78}, "structure": {"cell": {"a": 7.087, "b": 4.003, "c": 7.351, "beta": 95.47}, "sites": [["La", "4i", 0.184, 0, 0.2077], ["C", "4i", 0.4594, 0, 0.5718], ["O", "4i", 0.1524, 0, 0.8794]], "relaxed_in": "r²SCAN", "starting_structure": "a calculated one from the Materials Project"}, "ground_state": {"method": "r²SCAN", "program": "dft", "energy_above_hull_meV_per_atom": 34, "magnetic_order": "none"}, "notes_on_the_results": {"notes": ["The crystal is so anisotropic that its polycrystal's shear modulus, and what follows from that, is only a rough guide."]}, "run_times": {"this_property": ["r²SCAN relaxation in a fixed cell for the elastic constants, 5 runs (6 atoms, 180 k-points): from 8 s (1 step) to 17 s (5 steps) on 4 vCPUs (AMD EPYC), summing to 73 s.", "r²SCAN relaxation in a fixed cell for the elastic constants, 4 runs (6 atoms, 180 k-points): from 7 s (5 steps) to 11 s (6 steps) on 16 vCPUs, summing to 35 s.", "Together these used 14 vCPU-minutes."]}}